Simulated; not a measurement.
{"material": "amorphous Zn₂₈Sn₂₇Ga₂₄In₂₁ oxide", "family": "amorphous oxide semiconductors", "design": {"base": "In", "second": "Ga", "second_percent": 24, "third": "Sn", "third_percent": 27, "fourth": "Zn", "fourth_percent": 28}, "nominal_atomic_percent": {"Ga": 9.62, "In": 8.42, "O": 59.92, "Sn": 10.82, "Zn": 11.22}, "method": "One cell of this glass, which learned potentials quenched from the melt and DFT then relaxed. One cell's values scatter about the glass's. Springs kept the hot anions from pairing. So fast a quench leaves more disorder than a real glass has, and the composition may really crystallise or unmix. VASP then calculated the cells in r²SCAN+rVV10 at one k-point, without spin. A cell counts as relaxed if no force is over 0.15 eV/Å. A learned potential proposes how the ions follow a strain or a field, and directions in which it slides are pinned. That can leave one cell's modulus a fifth too high. The moduli are Voigt's averages, an upper bound. Neighbours are counted within 1.32 times the cation's usual distance to its three nearest anions, and their means are over the cations. The mean bond length averages each kind of bond's median. The formation energy is from the elements' crystals and molecules, whose runs had their own cutoff and k-meshes, with no correction. The electrons' responses are plain r²SCAN's. The spectrum is of independent electrons on a finer mesh, with the empty bands raised by HSE06's shift. Tauc's line is fitted where α is 30,000 to 200,000 per cm, and no gap is given where it ends well below the cells' lowest transitions. The index is at 633 nm, from ε∞ in a finite field, with that spectrum's dispersion.", "check_against_measurements": {"summary": "Against measurements on dense films and bulk glasses of oxides and oxynitrides, this method's mean error, and its root-mean-square error in a change, were: density 1% low and 5% (45 cases); Young's modulus 18% low and 21% (29 cases); index 1% high and 3% (34 cases); dielectric constant κ 3% low and 37% (76 cases); Tauc gap 13% low and 23% (31 cases, and 1 with no value). Over amorphous materials of all sorts, they were 1% high and 2% for 50 bond lengths, and 1% high and 13% for 53 coordination numbers. No formation energy or thermal conductivity was compared.", "properties": {"density": {"bar": "met", "least_change_taken_as_resolved": "12%"}, "Young's modulus": {"bar": "missed, with an error in a change of 21% (23% among films), against a bar of 11% and 64% for predicting no change", "least_change_taken_as_resolved": "26%"}, "refractive index": {"bar": "missed, with an error in a change of 4.1% among films, against a bar of 3.5% and 19% for predicting no change", "least_change_taken_as_resolved": "7%"}, "dielectric constant κ": {"bar": "missed, with an error in a change of 37% (45% among films), against a bar of 15% and 90% for predicting no change", "least_change_taken_as_resolved": "57%"}, "mean bond length": {"bar": "missed, with an error in a change of 2.7% among films, against a bar of 2% and 22% for predicting no change", "least_change_taken_as_resolved": "4%"}, "mean coordination number": {"bar": "missed, with an error in a change of 13% (15% among films), against a bar of 10% and 69% for predicting no change", "least_change_taken_as_resolved": "17%"}}}, "atoms_in_the_cell": {"Ga": 10, "In": 8, "O": 58, "Sn": 10, "Zn": 11}, "density_g_per_cm3": 6.041, "youngs_modulus_gpa": 96.022, "mean_coordination": 4.949, "mean_bond_length_angstrom": 2.031, "formation_energy_ev_per_atom": -1.765, "bulk_modulus_gpa": 101.79, "shear_modulus_gpa": 35.755, "failures": [], "structure_from_the_learned_potential": {"cubic_cell_side_angstrom": 10.712, "positions_angstrom": {"Ga": [[8.05, 7.241, 8.228], [4.1, 7.582, 4.667], [1.935, 4.295, 2.01], [1.915, 10.288, 0.69], [4.525, 2.528, 3.207], [4.786, 5.394, 2.133], [5.159, 7.809, 8.038], [6.249, 2.4, 8.67], [9.5, 7.782, 3.128], [10.634, 0.147, 6.442]], "In": [[1.299, 8.112, 8.726], [5.701, 5.14, 6.466], [9.238, 2.906, 8.763], [1.716, 4.936, 9.237], [7.32, 7.947, 1.116], [7.668, 2.617, 4.318], [3.67, 2.616, 10.68], [1.398, 1.21, 8.92]], "O": [[0.624, 10.597, 2.056], [9.136, 9.747, 6.428], [1.758, 1.457, 0.248], [5.16, 4.206, 0.448], [4.121, 1.505, 1.733], [2.811, 0.797, 7.324], [0.775, 2.95, 2.652], [4.936, 7.255, 9.889], [8.329, 6.95, 6.312], [6.825, 1.582, 0.718], [7.945, 8.732, 3.129], [3.407, 9.363, 4.624], [6.244, 3.326, 2.914], [0.721, 0.619, 4.896], [10.502, 1.467, 7.69], [9.466, 7.506, 1.32], [0.634, 5.613, 2.157], [6.897, 8.754, 8.068], [6.007, 0.393, 3.266], [7.626, 1.121, 8.411], [2.434, 6.753, 4.449], [5.162, 6.439, 3.709], [0.976, 9.232, 6.805], [9.7, 1.547, 10.434], [4.904, 1.452, 9.482], [9.937, 7.655, 8.198], [8.929, 6.124, 3.802], [4.894, 7.208, 6.28], [5.392, 8.715, 1.89], [8.471, 3.878, 7.181], [1.568, 3.469, 5.912], [3.56, 4.105, 2.885], [0.084, 6.006, 5.86], [1.004, 6.712, 10.272], [3.552, 8.849, 8.145], [2.328, 4.11, 0.285], [2.32, 8.76, 1.757], [4.036, 1.854, 4.836], [3.808, 4.577, 5.958], [8.08, 6.617, 10.031], [8.941, 4.275, 1.213], [7.292, 3.608, 9.659], [5.396, 3.084, 7.225], [8.869, 1.472, 2.759], [5.347, 10.532, 6.688], [2.14, 6.294, 7.722], [9.578, 3.553, 4.54], [7.046, 9.787, 0.208], [7.093, 4.641, 5.026], [1.223, 9.918, 9.71], [0.056, 8.426, 4.26], [10.399, 4.474, 9.522], [3.873, 10.069, 0.083], [3.376, 6.378, 1.493], [7.729, 0.853, 5.311], [6.376, 6.146, 8.123], [2.612, 3.108, 8.553], [6.608, 5.892, 1.589]], "Sn": [[2.025, 5.452, 5.896], [3.952, 8.095, 0.688], [9.884, 5.947, 0.112], [8.981, 5.088, 5.761], [10.491, 1.595, 1.557], [10.148, 7.955, 6.194], [7.045, 3.534, 1.012], [3.423, 2.661, 6.636], [5.553, 0.053, 1.315], [7.299, 10.448, 6.953]], "Zn": [[0.545, 2.486, 4.62], [7.018, 6.176, 3.637], [1.795, 7.092, 2.589], [9.853, 4.581, 2.896], [1.402, 9.884, 3.746], [7.927, 10.59, 3.506], [4.895, 0.053, 4.794], [6.147, 5.617, 9.992], [8.086, 0.506, 10.332], [4.252, 10.591, 8.64], [2.899, 9.691, 6.472]]}}, "structure_relaxed_by_dft": {"cubic_cell_side_angstrom": 10.695, "positions_angstrom": {"Ga": [[8.042, 7.208, 8.219], [4.095, 7.566, 4.647], [1.937, 4.314, 2.002], [1.893, 10.282, 0.693], [4.508, 2.506, 3.206], [4.785, 5.368, 2.136], [5.154, 7.791, 8.036], [6.234, 2.394, 8.666], [9.485, 7.777, 3.115], [10.622, 0.15, 6.42]], "In": [[1.318, 8.107, 8.709], [5.702, 5.135, 6.437], [9.225, 2.921, 8.76], [1.731, 4.938, 9.218], [7.298, 7.919, 1.084], [7.655, 2.604, 4.287], [3.656, 2.606, 10.663], [1.385, 1.214, 8.898]], "O": [[0.575, 10.586, 2.041], [9.122, 9.727, 6.411], [1.736, 1.476, 0.248], [5.151, 4.186, 0.453], [4.086, 1.483, 1.729], [2.798, 0.788, 7.309], [0.771, 2.964, 2.642], [4.949, 7.251, 9.906], [8.309, 6.947, 6.288], [6.808, 1.57, 0.715], [7.903, 8.699, 3.125], [3.401, 9.347, 4.598], [6.218, 3.323, 2.906], [0.746, 0.61, 4.877], [10.478, 1.491, 7.658], [9.465, 7.537, 1.3], [0.6, 5.617, 2.113], [6.894, 8.737, 8.054], [5.991, 0.413, 3.259], [7.624, 1.123, 8.392], [2.425, 6.73, 4.43], [5.165, 6.405, 3.716], [0.98, 9.215, 6.793], [9.675, 1.548, 10.406], [4.896, 1.431, 9.48], [9.934, 7.626, 8.191], [8.934, 6.111, 3.79], [4.888, 7.205, 6.266], [5.37, 8.701, 1.89], [8.464, 3.994, 7.247], [1.563, 3.462, 5.911], [3.544, 4.091, 2.901], [0.093, 6.0, 5.852], [1.039, 6.72, 10.262], [3.536, 8.822, 8.137], [2.348, 4.127, 0.281], [2.3, 8.768, 1.803], [4.012, 1.834, 4.837], [3.809, 4.57, 5.939], [8.079, 6.587, 10.025], [8.94, 4.248, 1.222], [7.282, 3.602, 9.652], [5.392, 3.078, 7.21], [8.84, 1.48, 2.749], [5.335, 10.515, 6.684], [2.158, 6.295, 7.703], [9.571, 3.528, 4.56], [7.023, 9.76, 0.192], [7.095, 4.614, 5.009], [1.204, 9.912, 9.689], [0.064, 8.414, 4.249], [10.413, 4.46, 9.544], [3.84, 10.046, 0.081], [3.359, 6.371, 1.524], [7.713, 0.848, 5.3], [6.352, 6.132, 8.112], [2.623, 3.105, 8.54], [6.614, 5.876, 1.591]], "Sn": [[2.029, 5.441, 5.888], [3.919, 8.082, 0.698], [9.902, 5.948, 0.138], [8.974, 5.083, 5.744], [10.461, 1.618, 1.542], [10.134, 7.941, 6.186], [7.045, 3.519, 1.017], [3.42, 2.657, 6.626], [5.533, 0.048, 1.307], [7.29, 10.428, 6.946]], "Zn": [[0.569, 2.475, 4.605], [7.023, 6.174, 3.625], [1.758, 7.091, 2.6], [9.845, 4.55, 2.907], [1.412, 9.863, 3.712], [7.908, 10.559, 3.499], [4.883, 0.04, 4.786], [6.139, 5.582, 9.97], [8.072, 0.489, 10.305], [4.245, 10.573, 8.6], [2.894, 9.668, 6.45]]}}, "run_times": ["melt and quench on the learned potential PET-MAD-S 1.6 (with VASP's single points, to correct its pressure), 6 runs (97 to 102 atoms): 2,321 to 4,570 s each on 16 vCPUs (AMD EPYC, Intel Xeon).", "r²SCAN+rVV10 relaxation in VASP, 6 runs (97 to 102 atoms): 497 to 4,682 s each on 16 vCPUs (AMD EPYC, Intel Xeon).", "r²SCAN response to a field in VASP, 4 runs (100 to 102 atoms): 1,632 to 3,881 s each on 16 vCPUs (AMD EPYC, Intel Xeon).", "r²SCAN+rVV10 force constants in VASP, 4 runs (100 to 102 atoms): 1,446 to 2,553 s each on 16 vCPUs (AMD EPYC, Intel Xeon).", "r²SCAN+rVV10 elastic constants in VASP, 6 runs (97 to 102 atoms): 2,661 to 3,636 s each on 16 vCPUs (AMD EPYC, Intel Xeon).", "HSE06 levels in VASP, 4 runs (100 to 102 atoms): 230 to 463 s each on 16 vCPUs (AMD EPYC, Intel Xeon).", "r²SCAN optical spectrum in VASP, 4 runs (100 to 102 atoms): 841 to 3,189 s each on 16 vCPUs (AMD EPYC, Intel Xeon)."]}